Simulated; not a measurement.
{"formula": "Hf2RhIr", "space_group": "Pmmn", "property": "relaxed structure and formation energy", "method": {"name": "r²SCAN", "program": "dft", "known_error": "On alloys and other crystals with few anions or none in our tests, it missed measured formation enthalpies by 0.05 eV per atom and volumes by 1.5% on average. Its competing phases and elements may have used any of our builds. Put on one zero, their energies agreed within 0.13 meV per atom in nine of ten, but about one magnetic run in fifty ended in another state."}, "notes": ["A learned potential took the relaxation's first steps, and DFT finished it. No distortion of lower symmetry was looked for, except any that an order of spins or orbitals brings, so the crystal may be unstable against one.", "The values with spin–orbit coupling rest on a further run, with no atom moved. All the others leave it out.", "The hull is built from a list of measured and predicted phases of these elements, in the same method. Most of those were relaxed by a learned potential and then loosely by DFT, which in a few left the potential's cell as it was.", "In our tests the cohesive energies of 22 transition metals missed by 0.4 eV per atom on average, and a compound carries its elements' errors in proportion.", "The states at the Fermi level are averaged over about 0.1 eV.", "The formation energy is relative to hcp Hf, fcc Rh and fcc Ir."], "values": {"formation_energy_eV_per_atom": -0.952, "energy_above_hull_meV_per_atom": 75, "cohesive_energy_eV_per_atom": 7.27, "band_gap_eV": 0.0, "states_at_fermi_level_per_eV_per_atom": 0.66, "unenhanced_sommerfeld_coefficient_mJ_per_K2_per_mol_of_atoms": 1.56, "density_g_per_cm3": 15.62, "volume_Å3_per_atom": 17.33, "magnetic_order": "none", "formation_energy_with_spin_orbit_eV_per_atom": -0.959, "band_gap_with_spin_orbit_eV": 0.0, "states_at_fermi_level_with_spin_orbit_per_eV_per_atom": 0.65, "dimensions_of_bonding": 3, "is_polar": false, "nearest_neighbours_Å": {"Hf–Rh": 2.74, "Hf–Ir": 2.79}, "neighbours": {"Hf": "4 Rh (1 at 2.74, 2 at 2.79 and 1 at 3.03 Å), 4 Ir (2 at 2.79, 1 at 2.83 and 1 at 2.91 Å) and 6 Hf at 3.06 to 3.46 Å", "Rh": "8 Hf (2 at 2.74, 4 at 2.79 and 2 at 3.03 Å) and 4 Ir (2 at 3.08 and 2 at 3.10 Å) [distorted anticuboctahedron]", "Ir": "8 Hf (4 at 2.79, 2 at 2.83 and 2 at 2.91 Å) and 4 Rh (2 at 3.08 and 2 at 3.10 Å) [distorted anticuboctahedron]"}, "lowest_mixture_of_other_formulas": [{"formula": "Hf6RhIr5", "space_group": "C2/m", "share_of_atoms": 0.6, "formation_energy_eV_per_atom": -1.041, "structure_is_by_analogy": true}, {"formula": "HfRh", "space_group": "Cmcm", "share_of_atoms": 0.4, "formation_energy_eV_per_atom": -0.946, "structure_is_by_analogy": true}], "energy_above_that_mixture_meV_per_atom": 51}, "structure": {"origin_choice": 2, "cell": {"a": 4.632, "b": 6.162, "c": 4.856}, "sites": [["Hf", "4e", 0.25, 0.5017, 0.235], ["Rh", "2a", 0.25, 0.25, 0.6992], ["Ir", "2b", 0.25, 0.75, 0.726]], "relaxed_in": "r²SCAN", "before_relaxation": {"source": "a calculated one from the Open Quantum Materials Database", "space_group": "Pmmn", "origin_choice": 2, "cell": {"a": 4.674, "b": 6.204, "c": 4.82}, "sites": [["Hf", "4e", 0.25, 0.5011, 0.2365], ["Rh", "2a", 0.25, 0.25, 0.7088], ["Ir", "2b", 0.25, 0.75, 0.7302]]}}, "notes_on_the_results": {"notes": ["The crystal lies 75 meV per atom above another structure of this formula, one from OQMD in space group Cmcm. That structure has a formation energy of −1.027 eV per atom and 17.8 Å³ per atom, and is listed with 8 atoms in its primitive cell. On its own mesh of k-points, that structure's gap is zero in r²SCAN.", "No lower state came from starting with parallel or opposed spins."]}, "run_times": {"relaxation_and_ground_state": ["The learned potential PET-MAD, first guess at the structure, which DFT may not use (8 atoms): 15 s on 4 vCPUs (AMD EPYC).", "r²SCAN single point, 9 runs (8 atoms): from 14 s (240 k-points, light settings) to 53 s (240 k-points, spin-polarised, light settings) on 4 vCPUs (Intel Xeon), summing to 4.3 min.", "r²SCAN single point, 4 runs (16 atoms, spin-polarised, light settings): from 18 s (120 k-points) to 42 s (128 k-points) on 16 vCPUs (Intel Xeon), summing to 2.0 min.", "r²SCAN relaxation, 2 runs (8 atoms): 14 s (630 k-points, 5 steps) and 17 s (280 k-points, 7 steps) on 16 vCPUs (Intel Xeon).", "r²SCAN single point with band energies (8 atoms, 336 k-points, bands at 290 k-points): 9 s on 16 vCPUs (AMD EPYC).", "r²SCAN single point with density of states (8 atoms, 180 k-points, 1,440-point k-mesh for the density of states): 25 s on 16 vCPUs (Intel Xeon).", "r²SCAN+SOC single point with density of states (8 atoms, 180 k-points, 1,440-point k-mesh for the density of states): 60 s on 16 vCPUs (Intel Xeon).", "Together these used 83 vCPU-minutes."]}}